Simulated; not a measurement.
{"material": "Al0.75Sc0.25N with O on 6.25% of the anion sites and compensating vacancies on 2.08% of the cation sites, as a (0001) film at -3% biaxial strain", "series": ["Al0.75Sc0.25N with 3 O on anion sites and 1 cation vacancy, in a cell of 48 formula units, as a film: the strain changes"], "method": "Plane-wave PAW DFT in our DFT code, with static nuclei, in a neutral periodic cell of 48 formula units, Al35Sc12N45O3. Structures were searched with the learned potential PET-MAD, which also proposed the steps, and relaxed on r²SCAN+rVV10's forces at the k-point (¼, ¼, ¼). Values in r²SCAN, PBEsol and LDA are each relaxed again in that functional, on its own lattice, and HSE06's are single points on the r²SCAN+rVV10 structures. Energies, gaps and charges are taken on four k-points that include Γ, after a search for lower electronic states, which also tries spin in the main method, and in the others if the gap is narrow. A gap is between the last filled and the first empty level there, a defect's included. The smooth cutoff is centred at 570 eV, or 510 eV in HSE06. The film is a bulk cell with no surfaces, whose plane is held at this strain from the same composition's stress-free wurtzite phase (positive is tensile). Its height is free. The cations are in one fixed quasi-random arrangement. Coordinations are Hoppe's effective ones, with their weighted bond lengths. PET-MAD tried each compensating vacancy or guest anion on each site in turn, separately in each stress-free phase. The layered structure is the wurtzite's own cell, relaxed with each column's mean buckling held at zero, so it needn't be a minimum. Two cells' levels are lined up by the mean electrostatic potential at their N atoms. There is no vibrational, surface or interface energy.", "known_errors": ["The checks against measurements give mean differences, for r²SCAN+rVV10 unless another method is named. Our marks were set beforehand. A value's is in brackets, and changes between compositions or stresses have to be within 50% of their size, with 80% going the right way.", "The lattice constant a, against AlScN and GaScN films: 0.8% off on 13 values (mark 1%); the changes are 31% off; 9 of 9 go the right way. This met our marks.", "The ratio c/a, against AlScN, AlBN, GaScN and ZnMgO films: 0.9% off on 20 values (mark 1.5%); the changes are 33% off; 12 of 12 go the right way. This met our marks.", "The HSE06 gap, against AlScN, AlBN, AlYN and ZnMgO films: 12% off on 13 values (mark 10%); the changes are 39% off; 7 of 8 go the right way. This missed our marks.", "The dopant's share past which rock salt is lower than wurtzite, against where it first appears in films: 33% off on 4 values (mark 25%). This missed our marks. It's 49% against 35 to 40% in AlScN, 37% against 58% in ZnMgO, and 19% against 30% in AlCrN.", "Other dopants weren't checked, nor the effects of vacancies or strain.", "VASP's r²SCAN+rVV10 differs by 1% on 7 energies (of 339 meV per formula unit on average).", "In undoped crystals, on 33 energies (of 350 meV per formula unit on average), the differences from the RPA are 3% for r²SCAN+rVV10, 5% for r²SCAN, 9% for PBEsol, 6% for LDA and 4% for HSE06.", "A doped cell's stress-free phases are searched twice, the second time harder. So a lower form may remain.", "Another quasi-random arrangement of the dopants changed 36 energies between phases by 5% on average, and 27 meV per formula unit at most."], "energy_over_the_wurtzite_phase_meV_per_formula_unit": {"layered hexagonal (held flat)": {"r²SCAN+rVV10": 508.4, "r²SCAN": 512.2, "PBEsol": 462.5, "LDA": 469.6, "HSE06": 505.3, "methods_agree_on_the_sign": "yes"}}, "lowest_of_these": {"r²SCAN+rVV10": "wurtzite", "r²SCAN": "wurtzite", "PBEsol": "wurtzite", "LDA": "wurtzite", "HSE06": "wurtzite"}, "changes": {"from": "Al0.75Sc0.25N with O on 6.25% of the anion sites and compensating vacancies on 2.08% of the cation sites, as a (0001) film at 0% biaxial strain", "the layered hexagonal (held flat) phase's energy over the wurtzite phase's, in meV per formula unit": {"r²SCAN+rVV10": 225.5, "r²SCAN": 220.4, "PBEsol": 220.8, "LDA": 230.6, "HSE06": 221.5, "methods_agree_on_the_sign": "yes"}, "the wurtzite phase's gap, in eV": {"r²SCAN+rVV10": -0.02, "r²SCAN": -0.02, "PBEsol": 0.03, "LDA": 0.04, "HSE06": -0.02, "methods_agree_on_the_sign": "too close to tell"}, "the wurtzite phase's last filled and first empty levels, in eV": {"HSE06": [-0.02, -0.04]}}, "phases": {"wurtzite": {"search": "PET-MAD relaxed 17 starts, of which 17 kept this phase, and r²SCAN+rVV10 refined 1.", "r²SCAN+rVV10": {"a_A": 3.125, "c_A": 5.135, "c_over_a": 1.643, "mean_u": 0.3812, "least_and_most_buckling_of_a_column_A": [0.11, 0.71], "volume_per_cation_site_A3": 21.71, "by_element": {"Al": {"coordination": 4.0, "bond_A": 1.872, "bader_charge_e": 2.5}, "Sc": {"coordination": 4.0, "bond_A": 2.046, "bader_charge_e": 1.88}, "N": {"coordination": 3.8, "bond_A": 1.902, "bader_charge_e": -2.34}, "O": {"coordination": 2.8, "bond_A": 1.861, "bader_charge_e": -1.59}}, "mean_stress_in_the_plane_GPa": -11.5}, "r²SCAN": {"a_A": 3.128, "c_A": 5.143}, "PBEsol": {"a_A": 3.131, "c_A": 5.138}, "LDA": {"a_A": 3.107, "c_A": 5.093}, "gap_eV": {"r²SCAN+rVV10": 3.71, "r²SCAN": 3.72, "PBEsol": 3.28, "LDA": 3.28, "HSE06": 4.6}, "lowest_sites_found": [{"what": "cation vacancy", "bonded_sites": ["N", "O", "O", "O"]}, {"what": "O", "bonded_sites": ["Al", "Al", "Al", "vacancy"], "nearest_vacancy_A": 1.9}, {"what": "O", "bonded_sites": ["Al", "Sc", "Sc", "vacancy"], "nearest_vacancy_A": 1.9}, {"what": "O", "bonded_sites": ["Al", "Sc", "Sc", "vacancy"], "nearest_vacancy_A": 1.9}]}, "layered hexagonal (held flat)": {"r²SCAN+rVV10": {"a_A": 3.125, "c_A": 4.664, "c_over_a": 1.493, "mean_u": 0.5, "least_and_most_buckling_of_a_column_A": [0.0, 0.0], "volume_per_cation_site_A3": 19.72, "by_element": {"Al": {"coordination": 3.1, "bond_A": 1.772, "bader_charge_e": 2.52}, "Sc": {"coordination": 4.0, "bond_A": 1.986, "bader_charge_e": 1.85}, "N": {"coordination": 3.1, "bond_A": 1.808, "bader_charge_e": -2.35}, "O": {"coordination": 2.1, "bond_A": 1.785, "bader_charge_e": -1.59}}, "mean_stress_in_the_plane_GPa": -45.7}, "r²SCAN": {"a_A": 3.128, "c_A": 4.712}, "PBEsol": {"a_A": 3.131, "c_A": 4.623}, "LDA": {"a_A": 3.107, "c_A": 4.556}, "gap_eV": {"r²SCAN+rVV10": 2.41, "r²SCAN": 2.5, "PBEsol": 1.92, "LDA": 1.82, "HSE06": 3.22}, "last_filled_and_first_empty_levels'_shifts_from_the_wurtzite_phase_eV": {"HSE06": [1.05, -0.33]}}}, "r²SCAN+rVV10_structure_of_the_wurtzite_phase": {"cell_A": [[9.374, 0.0, 0.0], [0.0, 10.824, 0.0], [0.0, 0.0, 10.269]], "fractional_positions": {"Al": "0.9999 0.0010 0.9992; 0.1564 0.2521 0.0013; 0.9984 0.1639 0.2495; 0.1637 0.4150 0.2526; 0.9931 0.0001 0.5013; 0.1512 0.2504 0.5007; 0.9921 0.1663 0.7516; 0.1538 0.4132 0.7472; 0.9973 0.4977 0.9958; 0.0034 0.6685 0.2505; 0.1582 0.9193 0.2554; 0.9925 0.4983 0.5054; 0.1542 0.7524 0.5045; 0.9919 0.6644 0.7470; 0.1585 0.9173 0.7478; 0.3285 0.1752 0.2610; 0.5061 0.4115 0.2660; 0.5081 0.2463 0.4996; 0.5067 0.7513 0.9918; 0.5054 0.9208 0.2553; 0.5119 0.7515 0.5076; 0.5060 0.9153 0.7460; 0.8331 0.2494 0.9985; 0.6693 0.1622 0.2587; 0.6742 0.9968 0.5018; 0.8326 0.2486 0.5047; 0.6718 0.1640 0.7474; 0.8349 0.4157 0.7523; 0.6710 0.5052 0.9974; 0.8409 0.7488 0.9970; 0.8385 0.9178 0.2530; 0.6755 0.5011 0.5087; 0.8344 0.7489 0.5012; 0.6775 0.6707 0.7519; 0.8384 0.9150 0.7469", "Sc": "0.1689 0.7435 0.9946; 0.3324 0.0028 0.0087; 0.4994 0.2670 0.0095; 0.3324 0.9954 0.4859; 0.3264 0.1635 0.7413; 0.5020 0.4166 0.7424; 0.3353 0.6732 0.2596; 0.3269 0.4909 0.4789; 0.3327 0.6681 0.7311; 0.6746 0.9993 0.9982; 0.8385 0.4137 0.2493; 0.6674 0.6702 0.2439", "N": "0.0002 0.0021 0.1861; 0.1618 0.2513 0.1871; 0.9933 0.1622 0.4361; 0.1361 0.4069 0.4339; 0.9975 0.0042 0.6866; 0.1448 0.2531 0.6840; 0.9959 0.1659 0.9387; 0.0155 0.5080 0.1773; 0.1587 0.7588 0.1937; 0.9967 0.6617 0.4381; 0.1455 0.9114 0.4370; 0.9954 0.5007 0.6905; 0.1453 0.7558 0.6891; 0.9909 0.6553 0.9293; 0.1585 0.9222 0.9317; 0.3313 0.0046 0.2204; 0.5018 0.2461 0.2104; 0.3278 0.1847 0.4467; 0.5239 0.4094 0.4506; 0.3321 0.9815 0.6892; 0.5116 0.2386 0.6816; 0.3226 0.1812 0.9427; 0.3365 0.4901 0.2501; 0.4989 0.7676 0.1726; 0.3333 0.6844 0.4674; 0.5195 0.9091 0.4370; 0.3147 0.4875 0.6853; 0.5214 0.7540 0.6885; 0.5009 0.9115 0.9280; 0.6706 0.9996 0.2010; 0.8318 0.2363 0.1835; 0.6718 0.1612 0.4431; 0.8317 0.4136 0.4510; 0.6729 0.9989 0.6899; 0.8320 0.2510 0.6906; 0.6707 0.1756 0.9304; 0.8322 0.4152 0.9419; 0.6556 0.4918 0.1787; 0.8481 0.7567 0.1821; 0.6700 0.6634 0.4463; 0.8350 0.9127 0.4393; 0.6822 0.5093 0.6916; 0.8359 0.7525 0.6861; 0.6731 0.6691 0.9405; 0.8494 0.9087 0.9309", "O": "0.1378 0.4039 0.9270; 0.5177 0.4325 0.9344; 0.3518 0.6773 0.9292"}}, "run_times": ["one phase's search with PET-MAD, and its r²SCAN+rVV10 relaxations in our DFT code, 2 runs (95 atoms): 926 to 4,198 s each on 4 vCPUs (AMD EPYC).", "one phase's r²SCAN+rVV10 relaxations in our DFT code as a clamped film, with starts and steps from PET-MAD (95 atoms): 168 s on 8 vCPUs (Intel Xeon).", "one route's r²SCAN+rVV10 relaxations and elastic bands in our DFT code, with starts and steps from PET-MAD (95 atoms): 1,072 s on 8 vCPUs (AMD EPYC 9755).", "r²SCAN+rVV10 single points in our DFT code, with a search for lower electronic states and Bader charges (95 atoms): 523 s on 8 vCPUs (AMD EPYC 9755).", "the phases, bands and saddle relaxed again in r²SCAN, in our DFT code, with steps from PET-MAD (95 atoms): 620 s on 8 vCPUs (AMD EPYC 9755).", "r²SCAN single points in our DFT code, with a search for lower electronic states (95 atoms): 267 s on 8 vCPUs (AMD EPYC 9755).", "the phases, bands and saddle relaxed again in PBEsol, in our DFT code, with steps from PET-MAD (95 atoms): 449 s on 8 vCPUs (AMD EPYC 9755).", "PBEsol single points in our DFT code, with a search for lower electronic states (95 atoms): 52 s on 8 vCPUs (AMD EPYC 9755).", "the phases, bands and saddle relaxed again in LDA, in our DFT code, with steps from PET-MAD (95 atoms): 503 s on 8 vCPUs (AMD EPYC 9755).", "LDA single points in our DFT code, with a search for lower electronic states (95 atoms): 51 s on 8 vCPUs (AMD EPYC 9755).", "HSE06 single points in our DFT code, with a search for lower electronic states (95 atoms): 25 s on one H100."]}